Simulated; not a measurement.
{"formula": "Sr4Cu2Al3", "space_group": "C2/m", "property": "orbital make-up of the electronic states", "method": {"name": "r²SCAN, with Löwdin's projections of the states", "program": "our DFT code", "known_error": "In our tests on 61 crystals, our DFT code and VASP agreed within 0.05 eV on a centre and 1 point on a share nine times in ten, but another choice of orbitals often changes a share by 10 to 60% of itself, and typically moves a centre by 0.1 eV, or by 0.3 for an early metal's d and 0.7 for a metal's p."}, "notes": ["Our DFT code projects the states on free atoms' orbitals, made orthogonal by Löwdin's method, and our own script averages over energy, so counts and shares are approximate.", "A shell's centre is the mean energy of the middle 80% of its filled states, over all its element's atoms, and its marks are the means around their 10% and 90% points. Its count includes its share of the bonds, so a formally empty shell has one too.", "Energies are from the Fermi level, and states are counted down to −12 eV, or −17 for Al 3p. A shell may have gaps between its marks, so its centre is a mean and needn't be a level. Weight in a distant band can pull a mark far out, and the centre too.", "Densities of states are of both spins, and are converged to about 5%, except beside narrow peaks and in dips. Those at the Fermi level are averaged over about 0.1 eV, so beside a steep edge they take in its tail.", "The rest of the states lies in shells that aren't named, such as most elements' outer s, or in no orbital, as between the atoms. Most metals' empty p shells aren't projected on, so their neighbours' counts and shares take in part of that weight.", "The empty d shell of Sr is projected on for the shares, and not for the counts.", "The d shell of Sr is wide enough to take in part of the neighbours' states, so its weight at the Fermi level can be too high."], "structure": {"cell": {"a": 16.5, "b": 4.187, "c": 7.749, "beta": 108.28}, "sites": [["Sr", "4i", 0.2347, 0, 0.1891], ["Sr", "4i", 0.4198, 0, 0.6118], ["Cu", "4i", 0.4222, 0, 0.0517], ["Al", "2a", 0, 0, 0], ["Al", "4i", 0.0921, 0, 0.7718]], "relaxed_in": "r²SCAN", "starting_structure": "a calculated one from the Alexandria database"}, "values": {"filled_shells": {"Cu 3d": {"electrons_per_atom": 9.8, "centre_eV": -3.28, "lower_mark_eV": -3.8, "upper_mark_eV": -2.7}, "Al 3p": {"electrons_per_atom": 3.0, "centre_eV": -2.02, "lower_mark_eV": -5.1, "upper_mark_eV": -0.4}}, "states_at_the_fermi_level_per_eV_per_atom": 0.57, "mean_states_per_eV_per_atom_in_ranges_from_the_fermi_level": {"−1.5 to 0 eV": 0.58, "−0.3 to 0 eV": 0.58, "0 to 0.3 eV": 0.62, "0 to 1.5 eV": 0.63}, "shares_at_the_fermi_level_percent": {"Sr 4d": 51, "Al 3p": 29, "Cu 3d": 4, "the rest": 16}, "states_at_the_fermi_level_per_eV_per_atom_of_its_element": {"Sr 4d": 0.66, "Cu 3d": 0.1, "Al 3p": 0.5}}, "ground_state": {"method": "r²SCAN", "program": "our DFT code", "energy_above_hull_meV_per_atom": 73, "magnetic_order": "none"}, "notes_on_the_results": {"notes": ["Within 1.5 eV of the Fermi level the density of states, per eV and atom and averaged over about 0.1 eV, is highest (0.74) at +0.35 eV. Within 1.5 eV of the Fermi level it is lowest (0.39) at the lower end of that range."]}, "run_times": {"this_property": ["Our DFT code, r²SCAN single point with density of states, 2 runs (9 atoms, 405 k-points, 2,304-point k-mesh for the density of states): 51 to 69 s each on 16 vCPUs (AMD EPYC).", "Of these, the runs added for the analysis of the shells (methods run: r²SCAN) used 14 vCPU-minutes.", "Of these, the runs added for the analysis of the Fermi level (methods run: r²SCAN) used 18 vCPU-minutes.", "A calculation may also rest on runs that weren't added for it."]}}